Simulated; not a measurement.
{"formula": "RhIrAsO6", "space_group": "P-31c", "property": "orbital make-up of the electronic states", "method": {"name": "r²SCAN, with Löwdin's projections of the states", "program": "our DFT code", "known_error": "In our tests on 61 crystals, our DFT code and VASP agreed within 0.05 eV on a centre and 1 point on a share nine times in ten, but another choice of orbitals often changes a share by 10 to 60% of itself, and typically moves a centre by 0.1 eV, or by 0.3 for an early metal's d and 0.7 for a metal's p."}, "notes": ["Our DFT code projects the states on free atoms' orbitals, made orthogonal by Löwdin's method, and our own script averages over energy, so counts and shares are approximate.", "A shell's centre is the mean energy of the middle 80% of its filled states, over all its element's atoms, and its marks are the means around their 10% and 90% points. Its count includes its share of the bonds, so a formally empty shell has one too.", "What a shell has below the lowest energy that is counted, as in the 2s bands of N, O and F, is left out, so its count can be short.", "Energies are from the Fermi level, and states are counted down to −12 eV, or −17 for As 4s. A shell may have gaps between its marks, so its centre is a mean and needn't be a level. Weight in a distant band can pull a mark far out, and the centre too.", "Densities of states are of both spins, and are converged to about 5%, except beside narrow peaks and in dips. Those at the Fermi level are averaged over about 0.1 eV, so beside a steep edge they take in its tail.", "The rest of the states lies in shells that aren't named, such as most elements' outer s, or in no orbital, as between the atoms. Most metals' empty p shells aren't projected on, so their neighbours' counts and shares take in part of that weight.", "These states are calculated without spin–orbit coupling, which would split Ir 5d.", "The remaining notes are on the crystal's structure and ground state.", "Without a U, r²SCAN can turn an insulating oxide or halide with moments into a metal.", "The magnetic orders were compared without spin–orbit coupling, which is strong on Ir, and can change which is lowest.", "r²SCAN can give a metal moments that are too large, or that the real one lacks, and can choose the wrong order."], "values": {"filled_shells": {"Rh 4d": {"electrons_per_atom": 7.3, "centre_eV": -2.68, "lower_mark_eV": -6.8, "upper_mark_eV": -0.6}, "Ir 5d": {"electrons_per_atom": 6.7, "centre_eV": -3.49, "lower_mark_eV": -7.9, "upper_mark_eV": -0.3}, "As 4s": {"electrons_per_atom": 0.7, "centre_eV": -10.5, "lower_mark_eV": -11.6, "upper_mark_eV": -2.6}, "As 4p": {"electrons_per_atom": 1.1, "centre_eV": -7.49, "lower_mark_eV": -8.6, "upper_mark_eV": -3.9}, "O 2p": {"electrons_per_atom": 4.9, "centre_eV": -4.96, "lower_mark_eV": -8.2, "upper_mark_eV": -1.7}}, "states_at_the_fermi_level_per_eV_per_atom": 0.35, "mean_states_per_eV_per_atom_in_ranges_from_the_fermi_level": {"−1.5 to 0 eV": 0.59, "−0.3 to 0 eV": 0.6, "0 to 0.3 eV": 0.28, "0 to 1.5 eV": 0.16}, "shares_at_the_fermi_level_percent": {"Ir 5d": 41, "O 2p": 39, "Rh 4d": 17, "As 4s": 1, "As 4p": 1, "the rest": 2}, "states_at_the_fermi_level_per_eV_per_atom_of_its_element": {"Rh 4d": 0.52, "Ir 5d": 1.31, "As 4s": 0.021, "As 4p": 0.02, "O 2p": 0.2}}, "structure": {"cell": {"a": 4.987, "c": 8.445}, "sites": [["Rh", "2b", 0, 0, 0], ["Ir", "2c", "1/3", "2/3", 0.25], ["As", "2d", "2/3", "1/3", 0.25], ["O", "12i", 0.0189, 0.3599, 0.6294]], "relaxed_in": "r²SCAN", "starting_structure": "a calculated one from the Alexandria database"}, "ground_state": {"method": "r²SCAN", "program": "our DFT code", "energy_above_hull_meV_per_atom": 81, "magnetic_order": "ferromagnetic"}, "notes_on_the_results": {"notes": ["Within 1.5 eV of the Fermi level the density of states, per eV and atom and averaged over about 0.1 eV, is highest (0.78) at −0.35 eV. It stays above half of that from −0.83 to −0.03 eV. Unaveraged, it is under 0.002, as in a gap or a very light band, from about +0.48 to +0.78 eV.", "The remaining notes are on the crystal's structure and ground state.", "Spin–orbit coupling takes the ground state's density of states at the Fermi level from 0.35 to 0.47 per eV per atom.", "Spin–orbit coupling takes the ground state's largest spin moment from 0.35 to 0.17 μB."]}, "run_times": {"this_property": ["Our DFT code, r²SCAN single point with density of states (18 atoms, 320 k-points, 1,800-point k-mesh for the density of states, spin-polarised): 57 s on 16 vCPUs (AMD EPYC)."]}}